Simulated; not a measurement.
{"formula": "Sc3Zr2Zn3", "space_group": "Immm", "property": "orbital make-up of the electronic states", "method": {"name": "r²SCAN, with Löwdin's projections of the states", "program": "our DFT code", "known_error": "In our tests on 61 crystals, our DFT code and VASP agreed within 0.05 eV on a centre and 1 point on a share nine times in ten, but another choice of orbitals often changes a share by 10 to 60% of itself, and typically moves a centre by 0.1 eV, or by 0.3 for an early metal's d and 0.7 for a metal's p."}, "notes": ["Our DFT code projects the states on free atoms' orbitals, made orthogonal by Löwdin's method, and our own script averages over energy, so counts and shares are approximate.", "A shell's centre is the mean energy of the middle 80% of its filled states, over all its element's atoms, and its marks are the means around their 10% and 90% points. Its count includes its share of the bonds, so a formally empty shell has one too.", "In our tests against measurement (in arXiv:1505.05245 and arXiv:2007.11150), r²SCAN put the d states of Zn and Cd 1.6 to 3.2 eV too high.", "Energies are from the Fermi level, and states are counted down to −17 eV. A shell may have gaps between its marks, so its centre is a mean and needn't be a level. Weight in a distant band can pull a mark far out, and the centre too.", "Densities of states are of both spins, and are converged to about 5%, except beside narrow peaks and in dips. Those at the Fermi level are averaged over about 0.1 eV, so beside a steep edge they take in its tail.", "The rest of the states lies in shells that aren't named, such as most elements' outer s, or in no orbital, as between the atoms. Most metals' empty p shells aren't projected on, so their neighbours' counts and shares take in part of that weight.", "The d shell of Sc is wide enough to take in part of the neighbours' states, so its weight in the filled states and at the Fermi level can be too high."], "values": {"filled_shells": {"Sc 3d": {"electrons_per_atom": 2.1, "centre_eV": -1.49, "lower_mark_eV": -4.4, "upper_mark_eV": -0.2}, "Zr 4d": {"electrons_per_atom": 3.3, "centre_eV": -1.55, "lower_mark_eV": -3.1, "upper_mark_eV": -0.4}, "Zn 3d": {"electrons_per_atom": 9.9, "centre_eV": -7.27, "lower_mark_eV": -7.4, "upper_mark_eV": -7.1}}, "states_at_the_fermi_level_per_eV_per_atom": 0.67, "mean_states_per_eV_per_atom_in_ranges_from_the_fermi_level": {"−1.5 to 0 eV": 0.76, "−0.3 to 0 eV": 0.73, "0 to 0.3 eV": 0.76, "0 to 1.5 eV": 1.03}, "shares_at_the_fermi_level_percent": {"Sc 3d": 50, "Zr 4d": 27, "Zn 3d": 1, "the rest": 23}, "states_at_the_fermi_level_per_eV_per_atom_of_its_element": {"Sc 3d": 0.88, "Zr 4d": 0.71, "Zn 3d": 0.014}}, "structure": {"cell": {"a": 3.315, "b": 4.779, "c": 20.003}, "sites": [["Sc", "2a", 0, 0, 0], ["Sc", "4j", 0.5, 0, 0.3782], ["Zr", "4i", 0, 0, 0.2307], ["Zn", "2c", 0.5, 0.5, 0], ["Zn", "4j", 0.5, 0, 0.1128]], "relaxed_in": "r²SCAN", "starting_structure": "a calculated one from the Alexandria database"}, "ground_state": {"method": "r²SCAN", "program": "our DFT code", "energy_above_hull_meV_per_atom": 35, "magnetic_order": "none"}, "notes_on_the_results": {"notes": ["Within 1.5 eV of the Fermi level the density of states, per eV and atom and averaged over about 0.1 eV, is highest (1.42) at +1.25 eV. Within 1.5 eV of the Fermi level it is lowest (0.56) at −0.55 eV."]}, "run_times": {"this_property": ["Our DFT code, r²SCAN single point with density of states (8 atoms, 11×11×11 k-mesh, 20×20×20 k-mesh for the density of states): 71 s on 16 vCPUs (Intel Xeon)."]}}